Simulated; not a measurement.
{"formula": "KAg2MoCl8", "space_group": "P-1", "property": "magnetic ground state among collinear orders", "method": {"name": "r²SCAN+U+rVV10 (U = 2.7 eV on Mo)", "program": "dft", "known_error": "On oxides and halides with a U in our tests, it told rightly whether a magnet has a net moment or is an antiferromagnet in 158 of 184, missed measured ordered moments by 0.3 μB on average, and gave an order to 10 of 11 that really have none. Its competing phases and elements may have used any of our builds. Put on one zero, their energies agreed within 0.13 meV per atom in nine of ten, but about one magnetic run in fifty ended in another state."}, "notes": ["The moments are spins alone, and a site's is that within a sphere whose radius is about 0.4 of its atom's shortest bond. That holds only a third to three quarters of a 4d or 5d ion's spin.", "A label such as Cl3 counts that element's sites, in the structure's order.", "The polarisation is averaged over about 0.1 eV."], "caution": "Some of these results are doubtful; see the notes after them.", "structure": {"cell": {"a": 6.475, "b": 6.058, "c": 8.666, "alpha": 119.14, "beta": 90.04, "gamma": 96.16}, "sites": [["K", "1a", 0, 0, 0], ["Ag", "2i", 0.4914, 0.7534, 0.2371], ["Mo", "1b", 0, 0, 0.5], ["Cl", "2i", 0.0334, 0.6499, 0.2143], ["Cl", "2i", 0.1654, 0.7975, 0.6304], ["Cl", "2i", 0.3386, 0.1958, 0.4715], ["Cl", "2i", 0.5003, 0.2784, 0.0655]], "relaxed_in": "r²SCAN+U+rVV10 (U = 2.7 eV on Mo)", "starting_structure": "a calculated one from the Alexandria database"}, "values": {"magnetic_order": "ferromagnetic", "kind_of_order_is_decided_in_this_method": false, "net_moment_μB_per_formula_unit": 1.0, "magnetisation_T": 0.04, "site_moments_μB": {"Ag": -0.18, "Mo": 1.43, "Cl3": -0.04, "Cl4": -0.22}, "spin_polarisation_at_fermi_level_percent": 63, "whole_band_gap_of_the_insulating_spin_eV": 1.94, "list_of_orders": [{"order": "spins opposed in half of the Mo–Mo pairs at 6.06 Å, none at 6.47 Å and none at 7.79 Å", "energy_meV_per_magnetic_atom": -85}, {"order": "spins opposed in all of the Mo–Mo pairs at 6.06 Å, none at 6.47 Å and none at 7.79 Å", "energy_meV_per_magnetic_atom": -76}, {"order": "spins opposed in none of the Mo–Mo pairs at 6.06 Å, all at 6.47 Å and all at 7.79 Å", "energy_meV_per_magnetic_atom": -1.0}, {"order": "parallel spins", "energy_meV_per_magnetic_atom": 0}]}, "ground_state": {"method": "r²SCAN+U+rVV10", "program": "dft", "energy_above_hull_meV_per_atom": 55}, "notes_on_the_results": {"notes": ["By their coarse meshes of k-points, the list's energies can be several meV off.", "The crystal's relaxation moved far from the starting structure.", "The magnetic order is undecided, since the states that were compared may fill their orbitals differently. The values are for the one that ends lowest.", "This is the lowest state found from 22 collinear starts. The list's distances and energies, per Mo, are from rougher runs with fewer k-points, on the structure relaxed from parallel spins. With the two compared states relaxed and with the full k-points, the best other state (spins opposed in all of the pairs at 6.06 Å, none at 6.47 Å and none at 7.79 Å) lies 6.4 meV per Mo higher. That state (spins opposed in all of the pairs at 6.06 Å, none at 6.47 Å and none at 7.79 Å) ends in a cell of another shape, which differs from this one by a strain of up to 9%, so the difference isn't a coupling of the spins alone. The list leaves out further states, from +10.9 up.", "The rougher runs and the final ones disagree by far more than their k-points explain, so they probably reached different fillings of the orbitals. So the differences from parallel spins in the list aren't couplings of the spins, and the order is in doubt.", "The electrons with a U may settle in several states, and this is the lowest that a search found in this cell.", "It is a half-metal, with its gap in the minority spin. The polarisation's average reaches an edge of that gap, so the polarisation isn't a half-metal's 100% in the other spin, and the crystal may only be near one.", "The crystal comes out as a metal with its U, which suits insulators: a U favours moments, and an order of charges or orbitals that would open a gap can be missed."]}}